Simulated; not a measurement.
{"formula": "Ba5Sr2Zn", "space_group": "Pbam", "property": "magnetic ground state among collinear orders", "method": {"name": "r²SCAN", "program": "dft", "known_error": "On metals with no moment on V to Ni or in an f shell in our tests, it told rightly whether a magnet has a net moment or is an antiferromagnet in 4 of 7, gave moments to 7 of 18 that have no magnetic order, and made weak magnets' moments several times too large. Its competing phases and elements may have used any of our builds. Put on one zero, their energies agreed within 0.13 meV per atom in nine of ten, but about one magnetic run in fifty ended in another state."}, "notes": ["The moments are spins alone, and a site's is that within a sphere whose radius is about 0.4 of its atom's shortest bond.", "A label such as Ba1 counts that element's sites, in the structure's order.", "The polarisation is averaged over about 0.1 eV.", "r²SCAN can give a metal moments that are too large, or that the real one lacks, and can choose the wrong order."], "caution": "Some of these results are doubtful; see the notes after them.", "structure": {"cell": {"a": 10.561, "b": 19.533, "c": 4.292}, "sites": [["Ba", "2a", 0, 0, 0], ["Ba", "4g", 0.0035, 0.2218, 0], ["Ba", "4h", 0.1865, 0.3979, 0.5], ["Sr", "4h", 0.1828, 0.6017, 0.5], ["Zn", "2c", 0, 0.5, 0]], "relaxed_in": "r²SCAN", "starting_structure": "a calculated one from the Alexandria database"}, "values": {"magnetic_order": "ferrimagnetic", "kind_of_order_is_decided_in_this_method": false, "net_moment_μB_per_formula_unit": 0.87, "magnetisation_T": 0.023, "site_moments_μB": {"Ba1": 0.24, "Ba2": [0.07, -0.13], "Ba3": 0.07}, "spin_polarisation_at_fermi_level_percent": 25}, "ground_state": {"method": "r²SCAN", "program": "dft", "energy_above_hull_meV_per_atom": 40}, "notes_on_the_results": {"notes": ["By their coarse meshes of k-points, the list's energies can be several meV off.", "The magnetic order is undecided, since a rougher run with opposed spins, which are slight within the atomic spheres, ended near or below parallel spins and wasn't followed up. The values are for the lowest of the other states. Spins are parallel out to 4.29 Å, and opposed in all of the Ba1–Ba2 pairs at 4.33 Å and in none of the Ba2–Ba2 pairs at 5.39 Å.", "This is the lowest state, but for one that is told of below, found from nine collinear starts. The list's distances and energies, per magnetic atom, are from rougher runs with fewer k-points, on the structure to which parallel spins first relaxed. With the two compared states relaxed and with the full k-points, the best other state whose large spins aren't parallel lies 17.7 meV per magnetic atom higher. The best other state turns over less often than the simplest orders do, as with two layers up and two down, or unevenly, as with one spin in four. Against parallel spins, the lowest of the simplest lies at +53 meV per magnetic atom in the rougher runs. The list leaves out further states, from +53 up. One rougher run, whose opposed spins are slight within the atomic spheres, ended 5.9 meV per magnetic atom below parallel spins, and isn't counted among the other states. So parallel spins may lead by less or not at all. The atoms that count as magnetic here are 2/5 of the Ba.", "Parallel spins gain 24 meV per magnetic atom by a distortion that changes the crystal's symmetry, to which an opposed order led, and the comparison allows for that.", "A distortion to a lower symmetry shifts atoms by up to 0.06 Å, which is averaged out in the structure that is given.", "The list is from before parallel spins gained 24 meV per magnetic atom, so its differences hold much of that gain, and aren't couplings of the spins."]}}